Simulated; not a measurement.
{"formula": "VMnAlB2", "space_group": "Amm2", "property": "Bader charges", "method": {"name": "r²SCAN, with Bader's analysis of the density", "program": "our DFT code", "known_error": "In our tests on over 100 crystals, our DFT code's and VASP's mean charges of an element differed by 0.01 e in the median, and by about 0.3 e at most, in perchlorates, where our DFT code's match a calculation with all the electrons."}, "notes": ["Sites are numbered by element in the order of the structure's list, and are given only where an element's atoms differ by 0.05 e or more.", "A Bader charge is not an oxidation state: in a salt it's usually smaller, and in an alloy it also counts how the atoms share the space.", "Our own script averages the atoms' charges, and gives any maximum of the density on a bond between two like atoms of a non-metal or metalloid to those atoms.", "Electrons between the atoms, as in an electride, count as an atom's unless the density has a maximum there.", "The remaining notes are on the crystal's structure and ground state.", "r²SCAN can give a metal moments that are too large, or that the real one lacks, and can choose the wrong order."], "structure": {"cell": {"a": 3.072, "b": 2.952, "c": 10.975}, "sites": [["V", "2a", 0, 0, 0], ["Mn", "2a", 0, 0, 0.2934], ["Al", "2b", 0.5, 0, 0.6483], ["B", "2b", 0.5, 0, 0.4427], ["B", "2b", 0.5, 0, 0.8555]], "relaxed_in": "r²SCAN", "starting_structure": "a calculated one from the Open Quantum Materials Database"}, "values": {"mean_charges_e": {"V": 0.91, "Mn": 0.34, "Al": 1.25, "B": -1.25}, "charges_of_unlike_sites_e": {"B1": -1.36, "B2": -1.15}, "mean_basin_volumes_Å3": {"V": 9.8, "Mn": 11.2, "Al": 8.9, "B": 10.0}}, "ground_state": {"method": "r²SCAN", "program": "our DFT code", "energy_above_hull_meV_per_atom": 81, "magnetic_order": "antiferromagnetic"}, "run_times": {"this_property": ["Our DFT code, r²SCAN single point with Bader charges (10 atoms, 882 k-points, spin-polarised): 63 s on 16 vCPUs (AMD EPYC)."]}}